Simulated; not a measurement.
{"formula": "Y2Au2GeSi", "space_group": "P3m1", "property": "plasma frequency and Fermi velocity", "method": {"name": "r²SCAN", "program": "The DFT code and BoltzTraP2 26.3.1", "known_error": "In our tests on 28 metals, its plasma frequencies missed the measured ones by 13% in the median and were mostly too high, most of all in the magnets Fe and FeSn, at 1.7 and 2.6 times the measured."}, "notes": ["BoltzTraP2 interpolated the bands from 202 irreducible k-points. The sums over the Fermi surface are at 300 K, without spin–orbit coupling. The plasma frequency is Drude's, unscreened. All electrons are taken to have one mean free path λ, which isn't calculated. Correlations that make electrons heavier are left out."], "values": {"plasma_frequency_eV": 2.08, "rms_fermi_velocity_1e5_m_per_s": 3.42, "resistivity_times_mean_free_path_1e-16_ohm_m2": 52.0, "lowest_plasma_frequency_eV": 1.59, "highest_plasma_frequency_eV": 2.29, "resistivity_times_mean_free_path_along_best_axis_1e-16_ohm_m2": 46.6, "resistivity_times_mean_free_path_along_worst_axis_1e-16_ohm_m2": 67.9}, "structure": {"cell": {"a": 4.344, "c": 7.618}, "sites": [["Y", "1a", 0, 0, 0], ["Y", "1a", 0, 0, 0.499], ["Au", "1b", "1/3", "2/3", 0.2336], ["Au", "1c", "2/3", "1/3", 0.7223], ["Ge", "1b", "1/3", "2/3", 0.7844], ["Si", "1c", "2/3", "1/3", 0.2764]], "relaxed_in": "r²SCAN", "starting_structure": "a calculated one from the Open Quantum Materials Database"}, "ground_state": {"method": "r²SCAN", "program": "dft", "energy_above_hull_meV_per_atom": 9, "magnetic_order": "none"}, "notes_on_the_results": {"notes": ["The plasma frequency is 2.29 eV in the ab plane and 1.59 along c, with a root mean square of 2.08. On their own k-mesh, these sums have 0.29 states per eV and atom at the Fermi level.", "The resistivity times λ is 46.6 × 10⁻¹⁶ Ω m² in the ab plane and 67.9 along c, with a harmonic mean of 52.0."]}, "run_times": {"this_property": ["r²SCAN single point with band energies, 2 runs (6 atoms, 405 k-points): 21 s (bands at 76 k-points) and 38 s (bands at 202 k-points) on 4 vCPUs (Intel Xeon).", "r²SCAN single point with band energies (6 atoms, 405 k-points, bands at 320 k-points): 13 s on 16 vCPUs (AMD EPYC).", "BoltzTraP2, band interpolation and Boltzmann transport, 2 runs (6 atoms, 6 bands): 5 s (202 irreducible k-points) and 6 s (76 irreducible k-points) on 4 vCPUs (Intel Xeon).", "Together these used 8.1 vCPU-minutes."]}}